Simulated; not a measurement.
{"formula": "Li2SrNb2O7", "space_group": "Cmcm", "property": "electric field gradients and quadrupole couplings", "method": {"name": "r²SCAN", "program": "dft", "known_error": "In our tests on 74 crystals, 83 quadrupole couplings of various elements lay typically 10% from the measured ones, and within 25% four times in five, though small ones can be far off."}, "notes": ["The gradients are for atoms at rest. Vzz is the tensor's principal value of largest size. A coupling is the size of eQVzz/h, for the isotope's tabulated quadrupole moment Q (Stone, IAEA, INDC(NDS)-0833, 2021). A site's number counts its element's sites in the structure's order.", "The remaining notes are on the crystal's structure and ground state.", "The gap in r²SCAN is typically 20 to 30% too narrow, by our tests."], "caution": "Some of these results are doubtful; see the notes after them.", "structure": {"cell": {"a": 17.985, "b": 5.601, "c": 5.588}, "sites": [["Li", "8e", 0.2383, 0, 0], ["Sr", "4c", 0, 0.2445, 0.25], ["Nb", "8g", 0.1161, 0.7457, 0.25], ["O", "4c", 0, 0.7951, 0.25], ["O", "8e", 0.1168, 0, 0], ["O", "8e", 0.4046, 0, 0], ["O", "8g", 0.219, 0.7184, 0.25]], "relaxed_in": "r²SCAN", "starting_structure": "a measured one from the Crystallography Open Database"}, "values": {"sites": {"Li": {"Vzz_1e21_V_per_m2": 0.123, "asymmetry": 0.79, "isotope": "7Li", "quadrupole_coupling_size_MHz": 0.119, "highest_NQR_line_MHz": 0.065}, "Sr": {"Vzz_1e21_V_per_m2": -2.92, "asymmetry": 0.58, "isotope": "87Sr", "quadrupole_coupling_size_MHz": 21.5, "highest_NQR_line_MHz": 3.49}, "Nb": {"Vzz_1e21_V_per_m2": -5.85, "asymmetry": 0.13, "Vzz_axis": "towards a neighbouring O", "isotope": "93Nb", "quadrupole_coupling_size_MHz": 45.3, "highest_NQR_line_MHz": 7.53}, "O1": {"Vzz_1e21_V_per_m2": 1.43, "asymmetry": 0.83, "isotope": "17O", "quadrupole_coupling_size_MHz": 0.885, "highest_NQR_line_MHz": 0.241}, "O2": {"Vzz_1e21_V_per_m2": 1.84, "asymmetry": 0.54, "isotope": "17O", "quadrupole_coupling_size_MHz": 1.14, "highest_NQR_line_MHz": 0.325}, "O3": {"Vzz_1e21_V_per_m2": 2.03, "asymmetry": 0.91, "isotope": "17O", "quadrupole_coupling_size_MHz": 1.26, "highest_NQR_line_MHz": 0.337}, "O4": {"Vzz_1e21_V_per_m2": -2.6, "asymmetry": 0.01, "isotope": "17O", "quadrupole_coupling_size_MHz": 1.61, "highest_NQR_line_MHz": 0.483}}}, "ground_state": {"method": "r²SCAN", "program": "dft", "energy_above_hull_meV_per_atom": 6, "magnetic_order": "none"}, "notes_on_the_results": {"notes": ["Among the atoms of Nb, Vzz lies along 2 different directions.", "By Löwdin's projections, Nb's d orbitals hold 3.06 electrons, and dxy + dx²−y² − (dxz + dyz)/2 − dz² is −0.10, with z along the axis of Vzz. These counts move charge from anions to cations, so they compare only between sites with like neighbours, and to about 0.03 electron. A positive imbalance makes Vzz more positive, but uneven p orbitals, which aren't counted, often outweigh it.", "Where the asymmetry is near 1, Vzz's sign and axis say little."]}, "run_times": {"this_property": ["r²SCAN single point with electric field gradients (24 atoms, 189 k-points): 8 s on 16 vCPUs (AMD EPYC).", "r²SCAN single point (24 atoms, 189 k-points): 12 s on 16 vCPUs (AMD EPYC).", "Together these used 5.3 vCPU-minutes."]}}